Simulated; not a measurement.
{"material": "amorphous Y₆₄Zr₃₆ oxide", "family": "amorphous high-κ oxides", "design": {"base": "Y", "second": "Zr", "second_percent": 36, "third": null, "third_percent": 0, "fourth": null, "fourth_percent": 0, "nitrogen": 0}, "nominal_atomic_percent": {"O": 62.69, "Y": 23.88, "Zr": 13.43}, "method": "One cell of this glass, which learned potentials quenched from the melt and DFT then relaxed. One cell's values scatter about the glass's. Springs kept the hot anions from pairing. So fast a quench leaves more disorder than a real glass has, and the composition may really crystallise or unmix. VASP then calculated the cells in r²SCAN+rVV10 at one k-point, without spin. A cell counts as relaxed if no force is over 0.15 eV/Å. A learned potential proposes how the ions follow a strain or a field, and directions in which it slides are pinned. That can leave one cell's modulus a fifth too high. The moduli are Voigt's averages, an upper bound. Neighbours are counted within 1.32 times the cation's usual distance to its three nearest anions, and their means are over the cations. The mean bond length averages each kind of bond's median. The formation energy is from the elements' crystals and molecules, whose runs had their own cutoff and k-meshes, with no correction. The electrons' responses are plain r²SCAN's. The spectrum is of independent electrons on a finer mesh, with the empty bands raised by HSE06's shift. Tauc's line is fitted where α is 30,000 to 200,000 per cm, and no gap is given where it ends well below the cells' lowest transitions. The index is at 633 nm, from ε∞ in a finite field, with that spectrum's dispersion.", "check_against_measurements": {"summary": "Against measurements on dense films and bulk glasses of oxides and oxynitrides, this method's mean error, and its root-mean-square error in a change, were: density 1% low and 5% (45 cases); Young's modulus 18% low and 21% (29 cases); index 1% high and 3% (34 cases); dielectric constant κ 3% low and 37% (76 cases); Tauc gap 13% low and 23% (31 cases, and 1 with no value). Over amorphous materials of all sorts, they were 1% high and 2% for 50 bond lengths, and 1% high and 13% for 53 coordination numbers. No formation energy or thermal conductivity was compared.", "properties": {"density": {"bar": "met", "least_change_taken_as_resolved": "12%"}, "Young's modulus": {"bar": "missed, with an error in a change of 21% (23% among films), against a bar of 11% and 64% for predicting no change", "least_change_taken_as_resolved": "26%"}, "refractive index": {"bar": "missed, with an error in a change of 4.1% among films, against a bar of 3.5% and 19% for predicting no change", "least_change_taken_as_resolved": "7%"}, "dielectric constant κ": {"bar": "missed, with an error in a change of 37% (45% among films), against a bar of 15% and 90% for predicting no change", "least_change_taken_as_resolved": "57%"}, "Tauc gap": {"bar": "missed, with an error in a change of 23%, against a bar of 9% and 39% for predicting no change", "least_change_taken_as_resolved": "26%"}, "mean bond length": {"bar": "missed, with an error in a change of 2.7% among films, against a bar of 2% and 22% for predicting no change", "least_change_taken_as_resolved": "4%"}, "mean coordination number": {"bar": "missed, with an error in a change of 13% (15% among films), against a bar of 10% and 69% for predicting no change", "least_change_taken_as_resolved": "17%"}}}, "known_limit": "In the comparison with measurements, five of nine films with much La or Zr had a calculated κ of 1.6 to 1.8 times the measured one, though two of LaLuO₃ had a third too little. So a rise in κ that comes from adding either may not be real.", "atoms_in_the_cell": {"O": 64, "Y": 24, "Zr": 14}, "density_g_per_cm3": 5.122, "youngs_modulus_gpa": 122.851, "mean_coordination": 6.289, "mean_bond_length_angstrom": 2.239, "formation_energy_ev_per_atom": -3.767, "bulk_modulus_gpa": 116.158, "shear_modulus_gpa": 46.404, "failures": [], "structure_from_the_learned_potential": {"cubic_cell_side_angstrom": 11.288, "positions_angstrom": {"O": [[3.977, 3.82, 0.507], [2.158, 9.171, 2.088], [3.8, 3.734, 6.172], [5.882, 8.483, 6.254], [3.052, 4.708, 3.56], [5.372, 8.666, 0.321], [11.112, 9.032, 7.191], [2.529, 1.184, 5.811], [10.32, 5.174, 7.434], [3.392, 6.628, 0.573], [7.6, 8.769, 2.443], [6.163, 4.418, 4.57], [9.617, 7.317, 0.552], [0.74, 4.293, 5.669], [5.491, 8.987, 8.864], [10.272, 0.943, 7.184], [0.214, 7.107, 9.281], [2.191, 9.895, 4.952], [8.183, 10.165, 7.584], [2.518, 8.221, 7.981], [10.656, 9.385, 10.069], [0.027, 1.895, 4.973], [5.942, 6.588, 2.073], [4.639, 5.889, 9.382], [7.179, 6.661, 10.051], [8.382, 0.652, 9.974], [4.913, 1.52, 4.646], [0.13, 0.68, 11.006], [7.87, 9.634, 4.925], [9.403, 5.043, 3.232], [0.609, 3.782, 2.76], [7.792, 5.457, 1.021], [7.093, 3.157, 2.582], [8.54, 1.124, 3.78], [5.499, 0.391, 8.879], [2.418, 0.92, 3.001], [1.514, 11.144, 8.163], [8.126, 9.217, 10.808], [10.83, 9.947, 1.62], [6.609, 3.337, 10.768], [9.004, 3.463, 5.361], [0.661, 6.69, 2.198], [2.069, 9.184, 10.629], [10.559, 9.97, 4.697], [8.469, 0.208, 1.261], [7.45, 6.683, 4.485], [1.726, 7.165, 5.092], [6.961, 5.043, 7.474], [9.626, 5.263, 10.088], [4.912, 9.76, 3.518], [2.87, 0.927, 11.037], [4.508, 7.265, 4.213], [1.873, 5.396, 8.187], [6.784, 1.103, 6.717], [10.239, 7.153, 5.315], [4.305, 6.26, 6.722], [9.421, 2.926, 1.118], [4.415, 10.655, 6.303], [0.382, 3.079, 8.498], [5.933, 0.872, 0.598], [8.456, 7.465, 7.424], [8.841, 2.918, 8.055], [0.746, 4.655, 11.188], [3.566, 2.769, 8.739]], "Y": [[0.232, 5.604, 4.026], [0.451, 8.135, 0.563], [1.692, 11.187, 1.195], [8.987, 10.428, 3.123], [3.554, 8.392, 5.988], [9.957, 2.728, 3.371], [0.827, 8.705, 3.775], [6.213, 6.995, 7.957], [0.614, 6.805, 6.933], [8.573, 5.57, 6.064], [5.432, 5.326, 0.154], [3.802, 7.955, 10.019], [1.478, 1.523, 9.497], [4.359, 1.582, 6.935], [4.636, 2.058, 10.637], [10.054, 5.069, 1.003], [6.336, 10.448, 10.624], [0.656, 11.286, 6.022], [2.291, 4.83, 1.426], [6.971, 2.235, 4.739], [7.867, 4.359, 9.299], [2.022, 2.842, 4.443], [4.104, 8.106, 2.08], [9.309, 7.615, 9.541]], "Zr": [[7.531, 7.64, 0.765], [0.166, 4.931, 9.313], [8.458, 0.968, 7.982], [3.633, 4.723, 7.992], [10.593, 3.067, 6.679], [9.309, 8.912, 6.185], [9.743, 10.878, 11.135], [4.424, 5.289, 4.872], [7.348, 5.203, 2.99], [1.053, 9.346, 8.853], [7.588, 2.088, 0.96], [6.085, 10.279, 7.346], [6.45, 8.395, 4.181], [3.707, 11.267, 4.262]]}}, "structure_relaxed_by_dft": {"cubic_cell_side_angstrom": 11.286, "positions_angstrom": {"O": [[4.09, 3.774, 0.584], [2.071, 8.998, 2.123], [3.803, 3.726, 6.166], [5.867, 8.499, 6.241], [2.857, 4.765, 3.537], [5.279, 8.65, 0.305], [11.121, 9.11, 7.306], [2.499, 1.195, 5.772], [10.369, 5.255, 7.42], [3.378, 6.548, 0.514], [7.577, 8.794, 2.455], [5.987, 4.364, 4.33], [9.601, 7.304, 0.575], [0.648, 4.262, 5.561], [5.458, 8.982, 8.846], [10.153, 0.937, 7.152], [0.299, 7.079, 9.456], [2.135, 9.91, 5.011], [8.148, 10.2, 7.676], [2.477, 8.343, 7.972], [10.682, 9.398, 10.114], [11.25, 1.863, 4.946], [5.974, 6.597, 2.028], [4.691, 5.903, 9.344], [7.241, 6.701, 10.036], [8.413, 0.728, 10.093], [4.901, 1.489, 4.664], [0.135, 0.626, 11.101], [7.845, 9.588, 4.976], [9.454, 5.063, 3.2], [0.558, 3.663, 2.683], [7.805, 5.404, 0.997], [7.38, 3.065, 2.608], [8.533, 1.065, 4.041], [5.469, 0.378, 8.92], [2.397, 0.839, 2.986], [1.47, 0.083, 8.308], [8.136, 9.253, 10.871], [10.802, 9.876, 1.7], [6.623, 3.355, 10.676], [8.921, 3.534, 5.339], [0.643, 6.34, 1.857], [2.112, 9.252, 10.692], [10.527, 10.063, 4.804], [8.594, 0.342, 1.419], [7.425, 6.623, 4.464], [1.75, 7.171, 5.059], [7.047, 5.1, 7.407], [9.708, 5.268, 10.085], [4.847, 9.701, 3.546], [2.872, 0.981, 11.1], [4.52, 7.226, 4.184], [1.897, 5.477, 8.113], [6.723, 1.118, 6.784], [10.317, 7.284, 5.273], [4.317, 6.271, 6.685], [9.493, 2.922, 0.989], [4.364, 10.656, 6.324], [0.435, 3.087, 8.291], [6.012, 0.852, 0.568], [8.514, 7.516, 7.43], [8.854, 2.955, 8.08], [0.92, 4.074, 10.913], [3.589, 2.831, 8.778]], "Y": [[0.365, 5.588, 3.933], [0.474, 8.078, 0.545], [1.731, 11.08, 1.172], [8.956, 10.45, 3.219], [3.564, 8.405, 5.971], [9.844, 2.699, 3.319], [0.743, 8.784, 3.869], [6.24, 7.018, 7.921], [0.639, 6.945, 6.949], [8.69, 5.676, 6.02], [5.441, 5.329, 0.129], [3.767, 7.932, 9.992], [1.378, 1.805, 9.758], [4.259, 1.583, 6.972], [4.67, 2.036, 10.628], [10.113, 5.015, 0.976], [6.28, 10.378, 10.62], [0.647, 0.057, 6.12], [2.254, 4.675, 1.309], [6.94, 2.254, 4.792], [7.903, 4.448, 9.278], [1.929, 2.779, 4.351], [4.058, 8.011, 2.075], [9.359, 7.633, 9.564]], "Zr": [[7.569, 7.614, 0.795], [0.215, 4.916, 9.22], [8.404, 1.018, 8.061], [3.651, 4.746, 7.968], [10.534, 3.053, 6.61], [9.305, 9.042, 6.269], [9.731, 10.845, 11.244], [4.323, 5.267, 4.822], [7.385, 5.15, 2.973], [1.095, 9.542, 8.926], [7.663, 2.1, 0.821], [6.054, 10.309, 7.346], [6.433, 8.351, 4.168], [3.692, 11.255, 4.284]]}}, "run_times": ["melt and quench on the learned potential PET-MAD-S 1.6 (with VASP's single points, to correct its pressure), 6 runs (99 to 102 atoms): 6,467 to 18,135 s each on 4 vCPUs (AMD EPYC).", "r²SCAN+rVV10 relaxation in VASP, 6 runs (99 to 102 atoms): 412 to 1,031 s each on 16 vCPUs (AMD EPYC, Intel Xeon).", "r²SCAN response to a field in VASP, 4 runs (99 to 102 atoms): 1,726 to 3,500 s each on 16 vCPUs (AMD EPYC).", "r²SCAN+rVV10 force constants in VASP, 4 runs (99 to 102 atoms): 616 to 1,009 s each on 16 vCPUs (AMD EPYC).", "r²SCAN+rVV10 elastic constants in VASP, 5 runs (99 to 102 atoms): 948 to 1,249 s each on 16 vCPUs (AMD EPYC).", "HSE06 levels in VASP, 4 runs (99 to 102 atoms): 223 to 540 s each on 16 vCPUs (AMD EPYC, Intel Xeon).", "r²SCAN optical spectrum in VASP, 4 runs (99 to 102 atoms): 659 to 1,507 s each on 16 vCPUs (AMD EPYC).", "r²SCAN+rVV10 elastic constants in VASP, with no result: 1,279 s on 16 vCPUs (AMD EPYC)."]}